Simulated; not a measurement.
{"formula": "Cu2CdSnTe4", "space_group": "I-42m", "property": "vacancy", "of": {"defect": "Cu vacancy", "charge": 0}, "method": {"name": "r²SCAN+rVV10 supercell, relaxed in a fixed cell", "program": "dft", "known_error": "In 25 pure metals the vacancy's energy was 0.3 eV from the measured one on average and up to 1.1 eV off, and five vacancies other than O's in compounds with a gap were 0.2 to 1.1 eV too low; no alloy or metallic compound was checked, and of magnetic compounds only two oxides, whose O vacancies were 0.3 and 0.9 eV too high."}, "notes": ["It is in a supercell of 64 atoms that repeats every 12.4 Å.", "In the compound the chemical potential of Cu is at most its element's, and wherever it is lower, the vacancy costs less by as much.", "This functional tends to spread holes that may really be localised, with a distortion and a deep level, and no starting structure was made to localise a single one.", "Only the neutral defect was calculated, though in a crystal with a gap a charged one may cost less.", "The values leave out spin–orbit coupling.", "The remaining notes are on the crystal's structure and ground state.", "r²SCAN+rVV10 puts Cu's and Ag's filled d levels too high, so such a compound's gap is typically 0.6 to 1.1 eV too narrow, and can close.", "With spin–orbit coupling a gap in r²SCAN+rVV10 is usually too narrow, so it needn't be nearer the real one than the gap without."], "caution": "Some of these results are doubtful; see the notes after them.", "values": {"formation_energy_with_its_atom_put_in_its_element_eV": 0.16, "the_same_with_no_atom_moved_eV": 0.35, "element_as": "fcc Cu (space group Fm-3m)", "change_of_net_moment_muB": null}, "structure": {"cell": {"a": 6.218, "c": 12.299}, "sites": [["Cu", "4d", 0, 0.5, 0.25], ["Cd", "2a", 0, 0, 0], ["Sn", "2b", 0, 0, 0.5], ["Te", "8i", 0.2479, 0.2479, 0.358]], "relaxed_in": "r²SCAN+rVV10", "starting_structure": "a calculated one from the Materials Project"}, "ground_state": {"method": "r²SCAN+rVV10", "program": "dft", "energy_above_hull_meV_per_atom": 12, "magnetic_order": "none"}, "notes_on_the_results": {"notes": ["Relaxing moves the nearest atoms: 4 Te by 0.13 Å inwards.", "It has no moment in this cell, where both spins share an odd number of electrons equally, though a lone vacancy would have at least one unpaired. The crystal's gap in r²SCAN+rVV10 is 0.19 eV, and the vacancy leaves 1.0 holes in the valence band or near it. Electrons or holes crowd the band of so small a cell, and an estimate of that, 0.13 eV, has been taken off the energy. Even so, the vacancy's energy can lie 0.5 eV from a lone one's.", "A learned potential (PET-OMat) gave DFT its first guess, and found no other low minimum by pushing the atoms around this vacancy. Two further starting structures for DFT had a new bond between two of the vacancy's anions. Those gave no clearly lower form."]}, "run_times": {"this_property": ["The learned potential PET-OMat, relaxations of a supercell with a vacancy (63 atoms, 1 defect position): 32 s on 16 vCPUs (Intel Xeon).", "r²SCAN+rVV10 relaxation in a fixed cell, 4 runs (9 k-points): from 61 s (64 atoms, 4 steps) to 2.8 min (63 atoms, 7 steps) on 16 vCPUs (AMD EPYC), summing to 7.2 min.", "r²SCAN+rVV10 single point, 8 runs (63 atoms): from 42 s (9 k-points) to 2.6 min (9 k-points, spin-polarised) on 16 vCPUs (AMD EPYC), summing to 13 min.", "r²SCAN+rVV10 single point (8 atoms, 72 k-points): 10 s on 4 vCPUs (AMD EPYC).", "Together these used 5.6 vCPU-hours.", "Its runs, timed or not, include those on the perfect crystal, but not any shared ones behind its element's energy."]}}